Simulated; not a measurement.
{"formula": "Ba2AuGa3Ge4", "space_group": "P-4m2", "property": "optical response and colour of a metal", "method": {"name": "r²SCAN", "program": "dft", "known_error": "In our tests on 21 metals, its reflectance near 633 nm missed the measured one by 4 percentage points in the median, but by 19 to 28 in copper, TiN and AuAl₂, and in an earlier test by 38 in VN."}, "notes": ["The spectrum is that of independent particles, without local fields or spin–orbit coupling. The free electrons' damping isn't calculated, but taken as 0.1 eV. The transitions between bands are smeared by 0.1 eV, and their lifetimes, which would smooth peaks and dips, are left out.", "A reflectance is a flat surface's at normal incidence, and the colour is that of its mirror reflection in daylight. They and ε are means over polarisations. The film is free-standing and has that mean ε, and the sunlight is AM1.5G. The sphere is far smaller than the wavelength, and a value for a range is a mean over photon energy.", "The lowest plasmon is taken as the first energy at which ε₁ rises through zero with an ε₂ under 2, or under 5 if that zero is sharp. The strongest peak of energy loss can lie far higher. Over 8 eV ε₁ often grazes zero, so the plasmon can be many eV wide, and another zero could have counted. Its energy hasn't been tested against measurement."], "structure": {"cell": {"a": 4.709, "c": 10.28}, "sites": [["Ba", "2g", 0, 0.5, 0.2478], ["Au", "1a", 0, 0, 0], ["Ga", "1b", 0.5, 0.5, 0], ["Ga", "2g", 0, 0.5, 0.6226], ["Ge", "1c", 0.5, 0.5, 0.5], ["Ge", "1d", 0, 0, 0.5], ["Ge", "2g", 0, 0.5, 0.8737]], "relaxed_in": "r²SCAN", "starting_structure": "a calculated one from the Alexandria database"}, "values": {"unscreened_plasma_energy_of_free_electrons_eV": 4.7, "least_unscreened_plasma_energy_over_polarisations_eV": 1.54, "polarisation_of_plasmon_and_onset": "across c", "lowest_plasmon_eV": 12.26, "interband_onset_eV": null, "reflectance_percent": {"450 nm": 55, "550 nm": 56, "633 nm": 55, "650 nm": 55}, "permittivity_at_633_nm": {"ε1": 2.3, "ε2": 24}, "interband_ε2": {"0.5 eV": 45, "0.75 eV": 32, "1 eV": 18, "1.25 eV": 17, "1.5 eV": 22, "2 eV": 23, "3 eV": 17, "5 eV": 6.9}, "colour_CIELAB": {"L*": 80, "a*": -1, "b*": 1, "C*": 1}, "sunlight_absorbed_by_an_opaque_piece_percent": 40, "daylight_through_a_10_nm_film_percent": 20, "width_of_hyperbolic_range_eV": 0.35, "absorption_of_a_small_sphere_in_water_um2_per_um3": {"400 to 700 nm": 13, "700 to 1350 nm": 5.2}, "mean_interband_ε2_from_800_to_2500_nm": 25}, "ground_state": {"method": "r²SCAN", "program": "dft", "energy_above_hull_meV_per_atom": 71, "magnetic_order": "none"}, "notes_on_the_results": {"notes": ["The free electrons' plasma energy is 4.70 eV (5.7 across c and 1.5 along c). The plasmon is given for light polarised across c, where the crystal conducts best. That polarisation's ε₁ first rises through zero at 1.89 eV, but with an ε₂ of 19 that is too damped to count as a plasmon. The lowest zero that is sharp, or has little loss, is the plasmon at 12.26 eV.", "Up to 8 eV, the mean ε₂ of the transitions between bands has a local peak of 23 at 1.7 eV. For light polarised across c, the ε₂ of the transitions between bands is already over 1 at 0.3 eV, the lowest energy that is looked at, so no onset is given. A clear window, in which it stays under 1 just above the plasmon, is looked for only where the plasmon lies under 5 eV.", "At 633 nm, depending on the polarisation, it reflects 54% across c and 57% along c, a contrast of 4 points by the unrounded values.", "The absorption of a small sphere of it in water has no strong, clear peak between 0.5 and 5 eV, but rises to 78 μm² per μm³ by 5 eV. The sphere's plasmon needs ε₁ near −3.5 and a small ε₂.", "From 0.84 eV to 1.19 eV the crystal is hyperbolic: ε₁ is negative for one polarisation and positive for another, and in both larger in size than ε₂. The loss matters least at 0.99 eV, where ε is −33 + 23i across c and 21 + 15i along c. Its lower end is set by the positive ε₁, and just beyond it ε is 17 + 18i along c. Its upper end is set by the negative ε₁, and just beyond it ε is −17 + 17i across c."]}, "run_times": {"this_property": ["r²SCAN single point with independent-particle optics (10 atoms, 294 k-points, 147-point k-mesh for the optics, 144 bands, k·p interpolation between the k-points): 1.7 min on 4 vCPUs (AMD EPYC)."]}}